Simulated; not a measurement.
{"formula": "Sc3NiC4", "space_group": "Immm", "property": "shifts of the vibrations at Γ with pressure", "method": {"name": "harmonic modes at Γ, from force constants by perturbation theory in r²SCAN, in cells with 2% less and more volume, with the shape and atoms relaxed", "program": "The DFT code, with our own scripts for the modes and their slopes", "known_error": "In our only test on a metal, Sb, the slope was nearly twice the measured one, while in 14 insulators without moments, half of 62 measured slopes, all under 10 cm⁻¹ per GPa, were met within 0.4."}, "notes": ["A Grüneisen parameter is −d ln ν/d ln V, and a slope is that times the frequency over the bulk modulus, both at zero pressure and 0 K.", "In our tests on 20 non-magnetic metals in r²SCAN, 1.5 times the k-points along each axis changed the highest line's Grüneisen parameter by 3% or less in 18, and by 10 and 14% in the other two.", "In our tests, two codes' Grüneisen parameters differed by up to 0.15 for lines above 170 cm⁻¹, and mostly by up to 0.4 for those from 90 to 150, and none under 90 was compared.", "The k-points can move a metal's low modes far: in our tests a denser mesh raised one by half in one metal, and made a large imaginary one real in another."], "caution": "Some of these results are doubtful; see the notes after them.", "values": {"highest_mode_slope_cm-1_per_GPa": 3.5, "highest_mode_gruneisen_parameter": 0.63, "least_gruneisen_parameter_of_modes_from_50_cm-1": 0.59, "modes": [{"frequency_cm-1": 199, "symmetry": "B1u", "allowed_in": "infrared", "gruneisen_parameter": 2.1, "slope_cm-1_per_GPa": 2.3, "kinetic_energy_and_motion": "Sc 77%, Ni 22%"}, {"frequency_cm-1": 225, "symmetry": "B2u", "allowed_in": "infrared", "gruneisen_parameter": 2.13, "slope_cm-1_per_GPa": 2.6, "kinetic_energy_and_motion": "Sc 57%, Ni 41%"}, {"frequency_cm-1": 226, "symmetry": "Au", "allowed_in": "neither Raman nor infrared", "gruneisen_parameter": 4.48, "slope_cm-1_per_GPa": 5.5, "kinetic_energy_and_motion": "C 100%; turns C₂ groups"}, {"frequency_cm-1": 228, "symmetry": "B3u", "allowed_in": "infrared", "gruneisen_parameter": 1.78, "slope_cm-1_per_GPa": 2.2, "kinetic_energy_and_motion": "Sc 66%, Ni 34%"}, {"frequency_cm-1": 242, "symmetry": "B2g", "allowed_in": "Raman", "gruneisen_parameter": 1.21, "slope_cm-1_per_GPa": 1.6, "kinetic_energy_and_motion": "Sc 91%"}, {"frequency_cm-1": 273, "symmetry": "B3u", "allowed_in": "infrared", "gruneisen_parameter": 1.58, "slope_cm-1_per_GPa": 2.3, "kinetic_energy_and_motion": "Sc 54%, Ni 41%"}, {"frequency_cm-1": 300, "symmetry": "B1u", "allowed_in": "infrared", "gruneisen_parameter": 2.03, "slope_cm-1_per_GPa": 3.3, "kinetic_energy_and_motion": "Sc 52%, Ni 48%"}, {"frequency_cm-1": 301, "symmetry": "B3g", "allowed_in": "Raman", "gruneisen_parameter": 1.38, "slope_cm-1_per_GPa": 2.2, "kinetic_energy_and_motion": "Sc 78%, C 22%"}, {"frequency_cm-1": 302, "symmetry": "Ag", "allowed_in": "Raman", "gruneisen_parameter": 1.42, "slope_cm-1_per_GPa": 2.3, "kinetic_energy_and_motion": "Sc 99%"}, {"frequency_cm-1": 310, "symmetry": "B2u", "allowed_in": "infrared", "gruneisen_parameter": 1.05, "slope_cm-1_per_GPa": 1.8, "kinetic_energy_and_motion": "Sc 65%, Ni 22%"}, {"frequency_cm-1": 378, "symmetry": "B2g", "allowed_in": "Raman", "gruneisen_parameter": 2.37, "slope_cm-1_per_GPa": 4.9, "kinetic_energy_and_motion": "C 91%; shifts C₂ groups"}, {"frequency_cm-1": 410, "symmetry": "B3g", "allowed_in": "Raman", "gruneisen_parameter": 1.81, "slope_cm-1_per_GPa": 4.0, "kinetic_energy_and_motion": "C 80%, Sc 20%; shifts C₂ groups"}, {"frequency_cm-1": 427, "symmetry": "B3u", "allowed_in": "infrared", "gruneisen_parameter": 2.28, "slope_cm-1_per_GPa": 5.3, "kinetic_energy_and_motion": "C 75%, Sc 25%; shifts C₂ groups"}, {"frequency_cm-1": 443, "symmetry": "B2u", "allowed_in": "infrared", "gruneisen_parameter": 1.94, "slope_cm-1_per_GPa": 4.7, "kinetic_energy_and_motion": "C 68%, Sc 19%; shifts C₂ groups"}, {"frequency_cm-1": 457, "symmetry": "B1g", "allowed_in": "Raman", "gruneisen_parameter": 1.29, "slope_cm-1_per_GPa": 3.2, "kinetic_energy_and_motion": "C 100%; turns C₂ groups"}, {"frequency_cm-1": 505, "symmetry": "B1u", "allowed_in": "infrared", "gruneisen_parameter": 1.98, "slope_cm-1_per_GPa": 5.4, "kinetic_energy_and_motion": "C 80%; shifts C₂ groups"}, {"frequency_cm-1": 552, "symmetry": "Ag", "allowed_in": "Raman", "gruneisen_parameter": 1.66, "slope_cm-1_per_GPa": 5.0, "kinetic_energy_and_motion": "C 99%; shifts C₂ groups"}, {"frequency_cm-1": 627, "symmetry": "B3g", "allowed_in": "Raman", "gruneisen_parameter": 1.06, "slope_cm-1_per_GPa": 3.6, "kinetic_energy_and_motion": "C 98%; turns C₂ groups"}, {"frequency_cm-1": 675, "symmetry": "B2u", "allowed_in": "infrared", "gruneisen_parameter": 1.02, "slope_cm-1_per_GPa": 3.7, "kinetic_energy_and_motion": "C 97%; turns C₂ groups"}, {"frequency_cm-1": 1003, "symmetry": "B1u", "allowed_in": "infrared", "gruneisen_parameter": 0.59, "slope_cm-1_per_GPa": 3.2, "kinetic_energy_and_motion": "C 98%; stretches C–C"}, {"frequency_cm-1": 1042, "symmetry": "Ag", "allowed_in": "Raman", "gruneisen_parameter": 0.63, "slope_cm-1_per_GPa": 3.5, "kinetic_energy_and_motion": "C 100%; stretches C–C"}], "bulk_modulus_GPa": 184, "percent_change_of_axes_for_1_percent_of_volume": {"a": 0.37, "b": 0.29, "c": 0.34}}, "structure": {"cell": {"a": 3.446, "b": 4.353, "c": 11.843}, "sites": [["Sc", "2a", 0, 0, 0], ["Sc", "4j", 0.5, 0, 0.3126], ["Ni", "2c", 0.5, 0.5, 0], ["C", "8l", 0, 0.3329, 0.3759]], "relaxed_in": "r²SCAN", "starting_structure": "a calculated one from the Materials Project"}, "ground_state": {"method": "r²SCAN", "program": "dft", "energy_above_hull_meV_per_atom": 0, "magnetic_order": "none"}, "notes_on_the_results": {"notes": ["If it's really a metal, free electrons largely hide the infrared lines.", "A separate calculation of its harmonic spectrum, by frozen waves, found no imaginary mode at its own wavevectors."]}, "run_times": {"this_property": ["r²SCAN relaxation in a fixed cell, 6 runs (8 atoms, 1,125 k-points): from 9 s (1 step) to 15 s (4 steps) on 16 vCPUs (AMD EPYC), summing to 69 s.", "r²SCAN DFPT Γ-point phonons with their ground state, 3 runs (8 atoms, 1,125 k-points): 5.9 to 8.0 min each on 16 vCPUs (AMD EPYC), summing to 21 min.", "Together these used 5.8 vCPU-hours."]}}